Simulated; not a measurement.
{"formula": "Li2CaMnI6", "space_group": "R3", "property": "refractive index and optical absorption", "method": {"name": "r²SCAN+U+rVV10 by independent particles, moved to HSE06's gap, without excitons, local fields, phonons or spin–orbit coupling", "program": "dft", "known_error": "We have no test on magnets, and in our tests on 54 other crystals with direct gaps over 1.2 eV, it missed the refractive index measured below the gap by 3% on average."}, "notes": ["In a magnet one shift for all transitions is crude, and those within an ion's own shell, which colour many such crystals, are missing. If p, d or f levels of I form a band edge, spin–orbit coupling mixes them, which can brighten a weak or forbidden transition, though not one that parity forbids.", "Spin–orbit coupling, which is left out, narrows the band gap by an estimated 0.30 eV, and may move the onsets by as much.", "The onsets share the error of HSE06's gap. We have no test on such salts of divalent manganese, and in our tests on ten ionic halides without moments, to which it gave 4 to 6 eV, HSE06 was 1.1 to 2.6 eV narrower than the measured band gap.", "The remaining notes are on the crystal's structure and ground state.", "In our tests on five chlorides and bromides, the gap in r²SCAN with a U was up to 1.5 eV too narrow.", "With spin–orbit coupling a gap in r²SCAN+U+rVV10 is usually too narrow, so it needn't be nearer the real one than the gap without.", "r²SCAN+U+rVV10 can choose the wrong magnetic order, or give one to a crystal that really has none."], "caution": "The crystal's structure or ground state is in some doubt; see the notes after the results.", "structure": {"cell": {"a": 7.429, "c": 20.612}, "sites": [["Li", "3a", 0, 0, 0], ["Li", "3a", 0, 0, 0.4981], ["Ca", "3a", 0, 0, 0.1836], ["Mn", "3a", 0, 0, 0.6823], ["I", "9b", 0.0046, 0.3358, 0.7557], ["I", "9b", 0.0152, 0.6959, 0.594]], "relaxed_in": "r²SCAN+U+rVV10 (U = 1.7 eV on Mn)", "starting_structure": "a calculated one from the Alexandria database"}, "values": {"refractive_index_at_long_wavelengths": 2.04, "electronic_permittivity": 4.15, "refractive_index_at_589_nm": 2.11, "refractive_index_at_589_nm_by_polarisation": {"across c": 2.1, "along c": 2.11}, "birefringence_at_long_wavelengths": 0.005, "birefringence_at_589_nm": 0.008, "abbe_number": 22, "onset_of_direct_absorption_at_1_per_μm_eV": 4.37, "onset_above_band_gap_eV": 0.13, "onset_of_direct_absorption_at_10_per_μm_eV": 4.6, "direct_absorption_at_589_nm_per_μm": 0, "efficiency_of_an_ideal_solar_cell_0.5_μm_thick_by_direct_absorption_percent": 0.0}, "ground_state": {"method": "r²SCAN+U+rVV10", "program": "dft", "energy_above_hull_meV_per_atom": 36, "magnetic_order": "antiferromagnetic", "kind_of_order_is_decided_in_this_method": false}, "notes_on_the_results": {"notes": ["Every transition is moved up by 0.62 eV, which makes the least direct gap 4.31 eV, as in HSE06. The band gap in HSE06 is 4.23 eV, and without phonons nothing is absorbed between the two.", "The transition across r²SCAN+U+rVV10's least direct gap is weak: its Kane energy 2|p|²/m is 0.03 eV, as a mean over polarisations (0.02 across c and 0.04 along c). The first transition at that point whose mean Kane energy is 1 eV or more lies 1.23 eV higher.", "The polarisations' onsets lie close together: their spread, from where one reaches 1 per μm to where all do, is 0.03 eV.", "Up to 11 eV, the mean ε₂, smoothed by 0.1 eV, has a peak of 7.8 at 7.1 eV.", "The remaining notes are on the crystal's structure and ground state.", "The magnetic order is undecided, since the lowest states are too close to rank with confidence. The spins lie 7.4 Å or more apart and hardly couple, so they would be paramagnetic at all but the lowest temperatures.", "The ground state's band edges weren't searched for again with spin–orbit coupling, so its gap with that may be too wide."]}, "run_times": {"this_property": ["HSE06 single point with band energies (20 atoms, 16 k-points, bands at 4 k-points, spin-polarised): 59 s on 32 vCPUs (AMD EPYC).", "r²SCAN+U+rVV10 single point with independent-particle optics (20 atoms, 64 k-points, 266 bands, k·p interpolation between the k-points, spin-polarised): 2.8 min on 16 vCPUs (Intel Xeon).", "r²SCAN+U+rVV10 single point with independent-particle optics (20 atoms, 64 k-points, 1 k-point for the optics, 74 empty bands, spin-polarised): 2.1 min on 16 vCPUs (Intel Xeon).", "Together these used 1.8 vCPU-hours."]}}